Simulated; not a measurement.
{"material": "amorphous SiO₂/largely crystalline HfO₂ with an oxide layer of 50% La and 50% Ra", "family": "dipole layers between amorphous silica and largely crystalline hafnia", "design": {"dopant": "La", "codopant": "Ra", "share": 50}, "added_cations_1e14_per_cm2": {"La": 3.63, "Ra": 3.63}, "method": "Learned potentials made this structure. NEP89 quenched the two films, and PET-MAD relaxed them, and then, with every mass set to 25 u, melted the middle of the stack at 5000 K, held it at 3200 K for 4.5 ps, cooled it to 1400 K in 9 ps and then to 100 K, and relaxed it. r²SCAN at 500 eV (PAW, Γ point, dipole correction) then relaxed it for up to 12 steps, towards 0.12 eV/Å. Atoms tagged 0 stayed where the potentials put them, and those tagged 2 moved as one body. The undoped stacks' and crystalline oxides' values were calculated beforehand in the DFT code, with the same PAW files. A threshold shift is the vacuum step of a blank, which is the same stack with a layer of HfO₂, less this stack's.", "check_against_measurements": "This method missed its check: for six elements, differences between mean shifts were 0.32 V off, where 0.25 was allowed and predicting no change gives 0.44. That supports a large change's direction, and not its size. The other quantities are unchecked. No measured shift was compared for Ra.", "limits": "There is no silicon channel, gate metal or fixed charge, and the layer was put at the interface by hand. The potentials have no explicit long-range electrostatics. PET-MAD's energies favour large dipoles more than r²SCAN's do, so it probably exaggerates differences between layers. The slab's free faces can set its gap. The melt's height is fixed by an assumed volume for each oxide, which the added thickness mostly repeats.", "note": "This is one small glass. Its step scatters from glass to glass by 0.6 to 1.2 V, depending on the layer, so only the mean of many is a prediction. A state's shares are as the DFT code divides it among the atoms, and another division would give other shares.", "zero_of_the_shifts": "The blank only adds HfO₂ to HfO₂, which should shift nothing, yet its vacuum step lies 0.26 ± 0.05 V from that of the stack with no layer, for an unknown cause. So the zero of these shifts is unsure by about that much, and those from the blank were mostly more negative than the measured ones.", "threshold_shift_of_all_cells_V": {"mean": -1.103, "standard_error": 0.084, "cells": 127, "mean_from_the_stack_with_no_layer": -0.842}, "r2SCAN": {"vacuum_step_hafnia_less_silica_eV": -0.911, "slab_gap_eV": 3.707, "highest_filled_state_shares": {"O": 0.82, "Si": 0.0, "Hf": 0.01, "La": 0.14, "Ra": 0.03}, "lowest_empty_state_shares": {"O": 0.56, "Si": 0.02, "Hf": 0.04, "La": 0.13, "Ra": 0.24}, "threshold_shift_V": 0.163, "largest_force_left_eV_per_angstrom": 0.11, "dopants": {"La": {"effective_coordination_number": 3.93, "oxygen_bond_angstrom": 2.341, "share_of_its_oxygens_on_Si": 0.5, "share_of_its_oxygens_on_Hf": 0.36}, "Ra": {"effective_coordination_number": 5.5, "oxygen_bond_angstrom": 2.781, "share_of_its_oxygens_on_Si": 0.18, "share_of_its_oxygens_on_Hf": 0.76}}, "Si_O_Si_bridges": 46, "oxygens_on_one_Si": 5, "O_O_bonds": 0}, "structure_from_the_learned_potentials": {"cell_angstrom": [10.5, 10.5, 30.0], "elements": "O Si Si O Si Si O O O O O O O O Si Si O Si O O Si O Si O O O O O O O O O Si Si Si Si O Si O O O O O O O O O Si Si Si O O Si O Si Si Si O O Si O Si O O O O O O O O Si O O O O Hf O Hf Hf O O Hf O O Hf O O O O O O O O O Hf O O O O Hf Hf O Hf Hf Hf O O Hf O Hf O O Hf Hf Hf O Hf O Hf Hf O Hf O O O O O O O O O O O O Hf O O Hf O O Hf Hf O O La La O O Ra Ra Ra O O La O La Ra O O O O O", "tags": "001111010100100111101010100001111000001110011111100001000101111000001001212112212111211222221112121212211222212222211212111111122121111222211212111111111111111111", "positions_angstrom": [[3.792, 8.636, 7.793], [7.759, 6.128, 6.06], [9.806, 0.945, 9.47], [5.285, 9.543, 12.42], [10.441, 8.736, 9.011], [1.765, 10.101, 10.99], [2.529, 9.743, 5.864], [4.089, 5.274, 10.039], [0.84, 8.974, 7.668], [9.691, 7.305, 9.174], [9.82, 1.981, 8.196], [0.315, 0.647, 6.176], [0.837, 8.868, 10.353], [5.934, 2.507, 5.77], [5.158, 8.145, 8.535], [5.789, 0.551, 11.968], [8.706, 1.481, 10.534], [3.126, 1.422, 9.151], [4.677, 1.646, 12.35], [5.305, 6.587, 8.152], [0.288, 0.443, 13.634], [7.894, 6.068, 7.671], [4.949, 5.444, 11.413], [7.062, 10.428, 5.724], [6.53, 3.08, 9.807], [6.581, 5.103, 5.612], [7.075, 1.338, 7.922], [5.059, 8.904, 5.487], [7.426, 7.683, 5.651], [5.105, 8.399, 10.096], [2.836, 8.703, 11.648], [6.13, 0.57, 10.396], [7.466, 4.124, 10.624], [0.003, 4.905, 6.199], [1.467, 10.311, 6.949], [2.9, 5.617, 5.993], [6.392, 8.9, 7.792], [5.436, 4.038, 6.078], [4.621, 4.326, 12.535], [4.689, 6.915, 12.133], [0.688, 0.898, 10.313], [0.161, 3.307, 6.046], [8.515, 2.015, 5.873], [6.527, 5.373, 11.054], [9.995, 9.657, 14.159], [1.372, 10.41, 12.544], [2.776, 2.894, 9.632], [8.43, 1.815, 12.094], [6.081, 1.623, 9.154], [7.073, 1.446, 6.304], [10.377, 5.223, 7.798], [4.625, 1.343, 8.502], [3.629, 8.592, 6.158], [8.758, 4.804, 9.841], [6.535, 8.962, 6.153], [9.963, 1.967, 6.576], [4.356, 5.309, 8.417], [2.315, 3.044, 12.653], [9.2, 5.596, 5.478], [3.872, 2.893, 13.016], [3.104, 0.283, 10.345], [4.397, 8.458, 11.533], [9.364, 9.955, 8.992], [1.372, 5.433, 5.525], [4.016, 4.548, 5.406], [2.956, 5.472, 7.619], [5.168, 4.098, 7.693], [2.117, 0.875, 8.023], [1.054, 1.233, 14.817], [3.246, 7.139, 5.586], [9.157, 5.873, 8.651], [7.19, 0.964, 12.723], [4.271, 7.614, 24.594], [0.79, 4.15, 20.887], [0.774, 10.428, 24.549], [6.048, 10.234, 20.416], [2.162, 1.741, 19.556], [0.773, 3.809, 23.059], [4.274, 9.06, 23.072], [7.498, 1.098, 19.994], [6.025, 5.224, 22.577], [2.497, 5.537, 20.408], [7.788, 6.448, 20.119], [2.604, 9.471, 18.851], [4.272, 3.808, 23.061], [5.858, 9.229, 18.719], [0.543, 6.73, 20.318], [6.025, 10.474, 22.587], [0.772, 5.174, 24.534], [7.77, 10.428, 24.548], [7.775, 5.175, 24.534], [2.523, 5.222, 22.578], [7.826, 4.013, 20.949], [7.852, 2.437, 17.24], [2.745, 0.088, 20.512], [7.77, 2.37, 24.59], [4.027, 8.027, 16.817], [7.77, 7.615, 24.592], [4.287, 2.161, 17.43], [6.022, 6.47, 24.164], [4.348, 7.846, 18.833], [4.271, 2.368, 24.592], [0.773, 9.062, 23.074], [0.776, 3.137, 18.941], [7.951, 2.863, 19.13], [2.523, 2.694, 22.777], [9.523, 7.947, 22.782], [7.773, 9.061, 23.073], [9.521, 10.474, 22.592], [5.976, 5.392, 20.33], [6.022, 7.947, 22.781], [2.522, 10.475, 22.59], [9.522, 6.469, 24.164], [9.521, 1.227, 24.173], [2.522, 6.47, 24.164], [9.851, 1.729, 19.44], [9.434, 5.456, 20.55], [0.773, 2.37, 24.588], [9.327, 0.012, 20.452], [6.022, 1.223, 24.171], [0.581, 8.081, 17.15], [0.917, 8.319, 19.071], [3.382, 5.439, 15.741], [4.197, 4.099, 20.92], [2.565, 4.225, 18.874], [5.66, 6.355, 18.526], [6.656, 6.341, 15.576], [9.522, 2.695, 22.778], [4.277, 10.426, 24.546], [6.022, 3.711, 19.061], [4.274, 5.174, 24.534], [4.262, 9.2, 20.92], [0.807, 9.65, 20.852], [4.55, 1.173, 20.336], [2.111, 6.984, 16.352], [9.523, 5.222, 22.576], [6.021, 2.695, 22.778], [7.771, 3.809, 23.059], [2.523, 7.948, 22.782], [2.443, 6.849, 18.636], [4.068, 2.796, 19.234], [2.522, 1.225, 24.172], [7.787, 9.272, 20.992], [0.773, 7.614, 24.593], [0.9, 7.568, 13.208], [1.154, 3.89, 10.841], [3.948, 2.753, 14.61], [4.234, 6.587, 20.561], [7.88, 7.43, 17.567], [9.604, 0.698, 16.614], [3.246, 0.231, 16.119], [8.04, 3.412, 11.991], [0.781, 5.994, 15.185], [1.682, 3.845, 15.066], [9.62, 9.386, 18.868], [4.855, 7.039, 14.77], [5.896, 3.788, 16.141], [9.493, 4.33, 18.861], [9.759, 1.616, 12.978], [2.521, 8.069, 14.704], [0.801, 2.82, 17.016], [1.117, 5.675, 12.024]]}, "structure_after_r2SCAN": {"cell_angstrom": [10.5, 10.5, 30.0], "elements": "O Si Si O Si Si O O O O O O O O Si Si O Si O O Si O Si O O O O O O O O O Si Si Si Si O Si O O O O O O O O O Si Si Si O O Si O Si Si Si O O Si O Si O O O O O O O O Si O O O O Hf O Hf Hf O O Hf O O Hf O O O O O O O O O Hf O O O O Hf Hf O Hf Hf Hf O O Hf O Hf O O Hf Hf Hf O Hf O Hf Hf O Hf O O O O O O O O O O O O Hf O O Hf O O Hf Hf O O La La O O Ra Ra Ra O O La O La Ra O O O O O", "tags": "001111010100100111101010100001111000001110011111100001000101111000001001212112212111211222221112121212211222212222211212111111122121111222211212111111111111111111", "positions_angstrom": [[3.792, 8.636, 7.793], [7.759, 6.128, 6.06], [9.814, 0.948, 9.471], [5.296, 9.576, 12.396], [10.444, 8.74, 9.016], [1.78, 10.098, 10.993], [2.529, 9.743, 5.864], [4.107, 5.292, 10.04], [0.84, 8.974, 7.668], [9.682, 7.313, 9.154], [9.82, 1.981, 8.196], [0.315, 0.647, 6.176], [0.85, 8.872, 10.345], [5.934, 2.507, 5.77], [5.158, 8.145, 8.535], [5.811, 0.571, 11.919], [8.711, 1.508, 10.508], [3.121, 1.436, 9.153], [4.717, 1.705, 12.224], [5.305, 6.587, 8.152], [0.328, 0.504, 13.625], [7.894, 6.068, 7.671], [4.976, 5.475, 11.409], [7.062, 10.428, 5.724], [6.525, 3.088, 9.802], [6.581, 5.103, 5.612], [7.075, 1.338, 7.922], [5.059, 8.904, 5.487], [7.426, 7.683, 5.651], [5.103, 8.408, 10.09], [2.843, 8.724, 11.646], [6.174, 0.544, 10.354], [7.466, 4.135, 10.613], [0.003, 4.905, 6.199], [1.467, 10.311, 6.949], [2.9, 5.617, 5.993], [6.392, 8.9, 7.792], [5.436, 4.038, 6.078], [4.688, 4.352, 12.521], [4.703, 6.943, 12.13], [0.689, 0.892, 10.308], [0.161, 3.307, 6.046], [8.515, 2.015, 5.873], [6.552, 5.41, 11.022], [10.029, 9.719, 14.149], [1.393, 10.453, 12.531], [2.757, 2.909, 9.616], [8.452, 1.83, 12.071], [6.081, 1.628, 9.15], [7.073, 1.446, 6.304], [10.377, 5.223, 7.798], [4.625, 1.343, 8.502], [3.629, 8.592, 6.158], [8.762, 4.801, 9.828], [6.535, 8.962, 6.153], [9.963, 1.967, 6.576], [4.356, 5.309, 8.417], [2.387, 3.113, 12.699], [9.2, 5.596, 5.478], [3.956, 2.923, 12.999], [3.106, 0.284, 10.327], [4.402, 8.478, 11.53], [9.366, 9.958, 8.997], [1.372, 5.433, 5.525], [4.016, 4.548, 5.406], [2.956, 5.472, 7.619], [5.168, 4.098, 7.693], [2.117, 0.875, 8.023], [1.083, 1.32, 14.789], [3.246, 7.139, 5.586], [9.157, 5.873, 8.651], [7.211, 0.966, 12.686], [4.332, 7.824, 24.625], [0.844, 4.334, 20.934], [0.834, 10.638, 24.58], [6.119, 10.4, 20.442], [2.228, 1.962, 19.7], [0.834, 4.018, 23.09], [4.334, 9.27, 23.103], [7.572, 1.26, 20.066], [6.086, 5.433, 22.609], [2.557, 5.716, 20.434], [7.848, 6.616, 20.176], [2.669, 9.672, 18.868], [4.333, 4.017, 23.092], [5.947, 9.382, 18.758], [0.587, 6.894, 20.309], [6.085, 10.683, 22.619], [0.833, 5.384, 24.565], [7.831, 10.637, 24.58], [7.836, 5.384, 24.565], [2.584, 5.432, 22.609], [7.894, 4.185, 20.987], [7.906, 2.521, 17.298], [2.815, 0.27, 20.54], [7.831, 2.58, 24.621], [4.093, 8.19, 16.838], [7.831, 7.824, 24.624], [4.23, 2.403, 17.429], [6.082, 6.68, 24.195], [4.44, 8.001, 18.85], [4.331, 2.578, 24.623], [0.834, 9.271, 23.106], [0.828, 3.284, 18.989], [8.016, 2.995, 19.15], [2.584, 2.903, 22.808], [9.584, 8.157, 22.814], [7.833, 9.271, 23.104], [9.582, 10.684, 22.624], [6.044, 5.555, 20.344], [6.082, 8.157, 22.812], [2.582, 10.684, 22.621], [9.582, 6.678, 24.195], [9.582, 1.436, 24.204], [2.583, 6.679, 24.195], [9.913, 1.876, 19.48], [9.487, 5.611, 20.573], [0.833, 2.58, 24.62], [9.39, 0.166, 20.48], [6.082, 1.432, 24.202], [0.687, 8.254, 17.15], [0.996, 8.492, 19.08], [3.546, 5.578, 15.778], [4.248, 4.286, 20.951], [2.594, 4.42, 18.898], [5.731, 6.509, 18.551], [6.771, 6.563, 15.545], [9.582, 2.905, 22.81], [4.337, 10.636, 24.577], [6.086, 3.867, 19.093], [4.334, 5.383, 24.566], [4.328, 9.388, 20.964], [0.88, 9.806, 20.884], [4.629, 1.323, 20.275], [2.212, 7.079, 16.385], [9.584, 5.432, 22.608], [6.081, 2.904, 22.809], [7.832, 4.019, 23.091], [2.584, 8.158, 22.813], [2.524, 7.032, 18.676], [4.114, 2.981, 19.246], [2.583, 1.434, 24.203], [7.85, 9.446, 21.037], [0.833, 7.824, 24.624], [0.902, 7.588, 13.288], [1.138, 3.872, 10.939], [4.106, 2.732, 14.578], [4.302, 6.768, 20.587], [7.983, 7.587, 17.642], [9.685, 0.736, 16.654], [3.228, 0.335, 16.238], [8.056, 3.426, 11.968], [0.928, 6.019, 15.238], [1.898, 3.85, 15.218], [9.685, 9.529, 18.904], [4.97, 7.234, 14.8], [5.97, 3.965, 16.176], [9.556, 4.485, 18.881], [9.788, 1.651, 12.937], [2.559, 8.165, 14.732], [0.929, 2.861, 17.088], [1.039, 5.742, 11.982]]}, "run_times": ["melt and quench of 2 cells with the learned potential PET-MAD, 64 runs (162 atoms): 2,928 to 5,736 s each on 4 vCPUs (AMD EPYC, Intel Xeon).", "r²SCAN relaxation, 128 runs (162 atoms): 255 to 2,929 s each on 16 vCPUs (AMD EPYC, Intel Xeon).", "HSE06 single point, 4 runs (162 atoms): 498 to 577 s each on 16 vCPUs (AMD EPYC)."]}